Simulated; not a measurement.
{"formula": "ZrCr5P3", "space_group": "P2_1/m", "property": "Bader charges", "method": {"name": "r²SCAN, with Bader's analysis of the density", "program": "our DFT code", "known_error": "In our tests on over 100 crystals, our DFT code's and VASP's mean charges of an element differed by 0.01 e in the median, and by about 0.3 e at most, in perchlorates, where our DFT code's match a calculation with all the electrons."}, "notes": ["Sites are numbered by element in the order of the structure's list, and are given only where an element's atoms differ by 0.05 e or more.", "A Bader charge is not an oxidation state: in a salt it's usually smaller, and in an alloy it also counts how the atoms share the space.", "Our own script averages the atoms' charges, and gives any maximum of the density on a bond between two like atoms of a non-metal or metalloid to those atoms.", "Electrons between the atoms, as in an electride, count as an atom's unless the density has a maximum there.", "The remaining notes are on the crystal's structure and ground state.", "r²SCAN puts the magnetic metals Cr, Fe and Co too low in energy beside many of their compounds, so one that has been made can seem unstable, most of all where that element is among its competing phases.", "r²SCAN can give a metal moments that are too large, or that the real one lacks, and can choose the wrong order.", "r²SCAN's large moments on Cr made several metals' volumes over 5% too large in our tests."], "structure": {"cell": {"a": 7.07, "b": 3.633, "c": 9.468, "beta": 99.87}, "sites": [["Zr", "2e", 0.1941, 0.25, 0.2789], ["Cr", "2e", 0.088, 0.25, 0.5928], ["Cr", "2e", 0.3723, 0.25, 0.0057], ["Cr", "2e", 0.4598, 0.25, 0.5778], ["Cr", "2e", 0.6828, 0.25, 0.2258], ["Cr", "2e", 0.8633, 0.25, 0.9932], ["P", "2e", 0.087, 0.25, 0.8344], ["P", "2e", 0.5699, 0.25, 0.8275], ["P", "2e", 0.7632, 0.25, 0.492]], "relaxed_in": "r²SCAN", "starting_structure": "a measured one from the Crystallography Open Database"}, "values": {"mean_charges_e": {"Zr": 1.62, "Cr": 0.63, "P": -1.59}, "charges_of_unlike_sites_e": {"Cr1": 0.6, "Cr2": 0.58, "Cr3": 0.55, "Cr4": 0.83, "Cr5": 0.57}, "mean_basin_volumes_Å3": {"Zr": 13.7, "Cr": 10.7, "P": 17.6}}, "ground_state": {"method": "r²SCAN", "program": "our DFT code", "energy_above_hull_meV_per_atom": 6, "magnetic_order": "antiferromagnetic"}, "run_times": {"this_property": ["Our DFT code, r²SCAN single point with Bader charges (36 atoms, 196 k-points, spin-polarised): 4.0 min on 16 vCPUs (AMD EPYC)."]}}